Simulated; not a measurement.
{"formula": "Mg4Pd4Pt5", "space_group": "I4/m", "property": "plasma frequency and Fermi velocity", "method": {"name": "r²SCAN", "program": "The DFT code and BoltzTraP2 26.3.1", "known_error": "In our tests on 28 metals, its plasma frequencies missed the measured ones by 13% in the median and were mostly too high, most of all in the magnets Fe and FeSn, at 1.7 and 2.6 times the measured."}, "notes": ["BoltzTraP2 interpolated the bands from 1076 irreducible k-points. The sums over the Fermi surface are at 300 K, without spin–orbit coupling. The plasma frequency is Drude's, unscreened. All electrons are taken to have one mean free path λ, which isn't calculated. Correlations that make electrons heavier are left out."], "values": {"plasma_frequency_eV": 3.86, "rms_fermi_velocity_1e5_m_per_s": 4.2, "resistivity_times_mean_free_path_1e-16_ohm_m2": 15.1, "lowest_plasma_frequency_eV": 3.74, "highest_plasma_frequency_eV": 3.92, "resistivity_times_mean_free_path_along_best_axis_1e-16_ohm_m2": 14.7, "resistivity_times_mean_free_path_along_worst_axis_1e-16_ohm_m2": 15.9}, "structure": {"cell": {"a": 10.055, "c": 3.941}, "sites": [["Mg", "8h", 0.1407, 0.2284, 0], ["Pd", "8h", 0.0836, 0.6127, 0], ["Pt", "2a", 0, 0, 0], ["Pt", "8h", 0.3058, 0.452, 0]], "relaxed_in": "r²SCAN", "starting_structure": "a calculated one from the Alexandria database"}, "ground_state": {"method": "r²SCAN", "program": "dft", "energy_above_hull_meV_per_atom": 25, "magnetic_order": "none"}, "notes_on_the_results": {"notes": ["The plasma frequency is 3.92 eV in the ab plane and 3.74 along c, with a root mean square of 3.86. On their own k-mesh, these sums have 0.49 states per eV and atom at the Fermi level.", "The resistivity times λ is 14.7 × 10⁻¹⁶ Ω m² in the ab plane and 15.9 along c, with a harmonic mean of 15.1."]}, "run_times": {"this_property": ["r²SCAN single point with band energies, 8 runs (13 atoms, 320 k-points): from 8 s (bands at 56 k-points) to 23 s (bands at 320 k-points) on 16 vCPUs (AMD EPYC), summing to 2.6 min.", "BoltzTraP2, band interpolation and Boltzmann transport, 4 runs (13 atoms, 7 bands): from 5 s (56 irreducible k-points) to 8 s (1,076 irreducible k-points) on 4 vCPUs (AMD EPYC), summing to 26 s.", "Together these used 43 vCPU-minutes."]}}